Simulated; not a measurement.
{"formula": "SrPtZn2Ge", "space_group": "Imm2", "property": "Bader charges", "method": {"name": "r²SCAN, with Bader's analysis of the density", "program": "our DFT code", "known_error": "In our tests on over 100 crystals, our DFT code's and VASP's mean charges of an element differed by 0.01 e in the median, and by about 0.3 e at most, in perchlorates, where our DFT code's match a calculation with all the electrons."}, "notes": ["Sites are numbered by element in the order of the structure's list, and are given only where an element's atoms differ by 0.05 e or more.", "A Bader charge is not an oxidation state: in a salt it's usually smaller, and in an alloy it also counts how the atoms share the space.", "Our own script averages the atoms' charges, and gives any maximum of the density on a bond between two like atoms of a non-metal or metalloid to those atoms.", "Electrons between the atoms, as in an electride, count as an atom's unless the density has a maximum there.", "The values leave out spin–orbit coupling."], "structure": {"cell": {"a": 4.318, "b": 4.358, "c": 10.486}, "sites": [["Sr", "2a", 0, 0, 0], ["Pt", "2b", 0, 0.5, 0.256], ["Zn", "2a", 0, 0, 0.6238], ["Zn", "2b", 0, 0.5, 0.7486], ["Ge", "2a", 0, 0, 0.3753]], "relaxed_in": "r²SCAN", "starting_structure": "a calculated one from the Alexandria database"}, "values": {"mean_charges_e": {"Sr": 1.41, "Pt": -1.12, "Zn": 0.03, "Ge": -0.36}, "charges_of_unlike_sites_e": {"Zn1": -0.01, "Zn2": 0.08}, "mean_basin_volumes_Å3": {"Sr": 18.4, "Pt": 25.5, "Zn": 16.8, "Ge": 21.2}}, "ground_state": {"method": "r²SCAN", "program": "our DFT code", "energy_above_hull_meV_per_atom": 113, "magnetic_order": "none"}, "run_times": {"this_property": ["Our DFT code, r²SCAN single point with Bader charges (5 atoms, 864 k-points): 46 s on 4 vCPUs (Intel Xeon)."]}}